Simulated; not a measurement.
{"material": "amorphous Ga₀.₈Si₀.₂O₁.₁₆N₀.₂₉ on GaN", "family": "amorphous insulators on GaN and silicon carbide", "design": {"channel": "GaN", "host": "Ga", "guest": "Si", "share": 0.2, "nitrogen": 0.2}, "what": "one periodic stack of amorphous Ga₀.₈Si₀.₂O₁.₁₆N₀.₂₉ and GaN(0001), with two interfaces", "formula": "Ga164H18N138O70Si11", "method": "Quenched from the melt with the learned potential PET-MAD, and partly relaxed in r²SCAN with the channel's inner planes held. The barriers use this stack's line-up, HSE06 edges for the channel, and dielectric-dependent PBE0 edges for the vibrating glass. The channel is two mirrored halves, whose backs are capped with hydrogen and face each other across a gap.", "check_against_measurements": {"summary": "Barriers for holes were compared with 18 photoemission values from three groups, mostly of simple oxides on GaN. A change of insulator within one group's values was 0.63 eV off, against 1.03 eV for predicting no change, but among the metal oxides alone it was hardly better than predicting no change. Barriers for electrons failed the same check (1.6 eV off, no better than no change), and oxynitrides, the interface's own dipole and the other properties are unchecked.", "properties": {"barrier for holes": {"bar": "missed, with an error in a change of 0.63 eV, where 0.5 was allowed and predicting no change gives 1.03", "least_change_taken_as_resolved": "0.65 eV"}}, "failed": {"barrier for electrons": "an error in a change of 1.63 eV, against a bar of 0.50 and 1.60 for predicting no change"}}, "known_limit": "Against 12 measured cases on GaN and SiC, ten of this method's conduction edges were within about 0.8 eV, as often high as low. MgO's was about 3 eV too low, and that of an oxide of Al and Ti 1.5 eV too high. So a change in the barrier for electrons between insulators was no better than predicting none.", "caveats": ["By our own rule, a cell is partly crystallised if its cations' strongest Bragg peak is over half a perfect crystal's. Glassy ones have 0.15 to 0.4 of it, and some lie between.", "The hybrid's gaps of these glasses can miss those of real films by about 2 eV either way. Silica's is 9.9 eV against a measured 8.9 (Afanas'ev and Stesmans, 2000), and MgO's barriers on GaN are 2.3 eV for holes and 0.1 for electrons, against a measured 1.2 and 2.8 (Supardan and colleagues, 2019)."], "against_photoemission": "This very pair wasn't compared. In the check's Ga₂O₃ on GaN, the insulator's conduction edge over the channel's valence edge is 0.38 eV below one group's measured value, and the barrier for holes is within 0.1 eV of one group's measured value. Nitrogen moves the valence edge, and this design may miss by another amount.", "quench_ps": 13.8, "partly_crystallised": false, "strongest_bragg_peak_of_the_cations": 0.243, "barriers_ev": {"electrons": 0.72, "holes": 0.48}, "r2scan_gap_at_one_k_point_ev": 1.181, "largest_force_left_ev_angstrom": 0.132, "structure_from_learned_potential": {"lattice_angstrom": [[9.567, 5.524, 0.0], [-9.567, 5.524, 0.0], [0.0, 0.0, 48.408]], "sites_fractional": [["Ga", 0.9949, 0.4982, 0.5769], ["Ga", 0.163, 0.8263, 0.5798], ["Ga", 0.9997, 0.9942, 0.5757], ["Ga", 0.1674, 0.3335, 0.5796], ["Ga", 0.3324, 0.6688, 0.5796], ["Ga", 0.3281, 0.1673, 0.581], ["Ga", 0.5003, 0.5016, 0.5791], ["Ga", 0.6728, 0.8439, 0.5812], ["Ga", 0.4971, 0.001, 0.5801], ["Ga", 0.6658, 0.3364, 0.579], ["Ga", 0.8319, 0.666, 0.5792], ["Ga", 0.8325, 0.17, 0.5784], ["N", 0.1658, 0.6646, 0.5655], ["N", 0.3276, 0.9988, 0.5677], ["N", 0.1661, 0.1676, 0.5658], ["N", 0.3339, 0.5021, 0.5671], ["N", 0.5019, 0.8367, 0.5674], ["N", 0.4972, 0.3328, 0.5666], ["N", 0.6657, 0.6715, 0.5679], ["N", 0.8367, 0.0047, 0.5655], ["N", 0.6634, 0.168, 0.5664], ["N", 0.8261, 0.5, 0.5648], ["N", 0.9982, 0.8244, 0.5648], ["N", 0.0019, 0.3327, 0.5661], ["Ga", 0.1669, 0.6669, 0.5256], ["Ga", 0.3322, 0.9999, 0.5266], ["Ga", 0.1675, 0.1675, 0.5257], ["Ga", 0.3333, 0.5004, 0.5262], ["Ga", 0.5007, 0.834, 0.5265], ["Ga", 0.4996, 0.3329, 0.5261], ["Ga", 0.6668, 0.6678, 0.5265], ["Ga", 0.8333, 0.0005, 0.5255], ["Ga", 0.666, 0.1669, 0.5259], ["Ga", 0.8319, 0.5001, 0.5252], ["Ga", 1.0, 0.8311, 0.5251], ["Ga", 0.0006, 0.3328, 0.5257], ["N", 0.0, 0.5, 0.5127], ["N", 0.1667, 0.8333, 0.5127], ["N", 0.0, 0.0, 0.5127], ["N", 0.1667, 0.3333, 0.5127], ["N", 0.3333, 0.6667, 0.5127], ["N", 0.3333, 0.1667, 0.5127], ["N", 0.5, 0.5, 0.5127], ["N", 0.6667, 0.8333, 0.5127], ["N", 0.5, 0.0, 0.5127], ["N", 0.6667, 0.3333, 0.5127], ["N", 0.8333, 0.6667, 0.5127], ["N", 0.8333, 0.1667, 0.5127], ["Ga", 0.0, 0.5, 0.4723], ["Ga", 0.1667, 0.8333, 0.4723], ["Ga", 0.0, 0.0, 0.4723], ["Ga", 0.1667, 0.3333, 0.4723], ["Ga", 0.3333, 0.6667, 0.4723], ["Ga", 0.3333, 0.1667, 0.4723], ["Ga", 0.5, 0.5, 0.4723], ["Ga", 0.6667, 0.8333, 0.4723], ["Ga", 0.5, 0.0, 0.4723], ["Ga", 0.6667, 0.3333, 0.4723], ["Ga", 0.8333, 0.6667, 0.4723], ["Ga", 0.8333, 0.1667, 0.4723], ["N", 0.1667, 0.6667, 0.4591], ["N", 0.3333, 1.0, 0.4591], ["N", 0.1667, 0.1667, 0.4591], ["N", 0.3333, 0.5, 0.4591], ["N", 0.5, 0.8333, 0.4591], ["N", 0.5, 0.3333, 0.4591], ["N", 0.6667, 0.6667, 0.4591], ["N", 0.8333, 1.0, 0.4591], ["N", 0.6667, 0.1667, 0.4591], ["N", 0.8333, 0.5, 0.4591], ["N", 0.0, 0.8333, 0.4591], ["N", 1.0, 0.3333, 0.4591], ["Ga", 0.1667, 0.6667, 0.4187], ["Ga", 0.3333, 1.0, 0.4187], ["Ga", 0.1667, 0.1667, 0.4187], ["Ga", 0.3333, 0.5, 0.4187], ["Ga", 0.5, 0.8333, 0.4187], ["Ga", 0.5, 0.3333, 0.4187], ["Ga", 0.6667, 0.6667, 0.4187], ["Ga", 0.8333, 1.0, 0.4187], ["Ga", 0.6667, 0.1667, 0.4187], ["Ga", 0.8333, 0.5, 0.4187], ["Ga", 0.0, 0.8333, 0.4187], ["Ga", 1.0, 0.3333, 0.4187], ["N", 0.0, 0.5, 0.4054], ["N", 0.1667, 0.8333, 0.4054], ["N", 0.0, 0.0, 0.4054], ["N", 0.1667, 0.3333, 0.4054], ["N", 0.3333, 0.6667, 0.4054], ["N", 0.3333, 0.1667, 0.4054], ["N", 0.5, 0.5, 0.4054], ["N", 0.6667, 0.8333, 0.4054], ["N", 0.5, 0.0, 0.4054], ["N", 0.6667, 0.3333, 0.4054], ["N", 0.8333, 0.6667, 0.4054], ["N", 0.8333, 0.1667, 0.4054], ["Ga", 0.0, 0.5, 0.365], ["Ga", 0.1667, 0.8333, 0.365], ["Ga", 0.0, 0.0, 0.365], ["Ga", 0.1667, 0.3333, 0.365], ["Ga", 0.3333, 0.6667, 0.365], ["Ga", 0.3333, 0.1667, 0.365], ["Ga", 0.5, 0.5, 0.365], ["Ga", 0.6667, 0.8333, 0.365], ["Ga", 0.5, 0.0, 0.365], ["Ga", 0.6667, 0.3333, 0.365], ["Ga", 0.8333, 0.6667, 0.365], ["Ga", 0.8333, 0.1667, 0.365], ["N", 0.1667, 0.6667, 0.3518], ["N", 0.3333, 1.0, 0.3518], ["N", 0.1667, 0.1667, 0.3518], ["N", 0.3333, 0.5, 0.3518], ["N", 0.5, 0.8333, 0.3518], ["N", 0.5, 0.3333, 0.3518], ["N", 0.6667, 0.6667, 0.3518], ["N", 0.8333, 1.0, 0.3518], ["N", 0.6667, 0.1667, 0.3518], ["N", 0.8333, 0.5, 0.3518], ["N", 0.0, 0.8333, 0.3518], ["N", 1.0, 0.3333, 0.3518], ["H", 0.3333, 1.0, 0.3307], ["H", 0.1667, 0.1667, 0.3307], ["H", 0.3333, 0.5, 0.3307], ["H", 0.5, 0.8333, 0.3307], ["H", 0.6667, 0.6667, 0.3307], ["H", 0.6667, 0.1667, 0.3307], ["H", 0.8333, 0.5, 0.3307], ["H", 0.0, 0.8333, 0.3307], ["H", 1.0, 0.3333, 0.3307], ["Ga", 0.9993, 0.4986, 0.0], ["Ga", 0.1711, 0.8358, 0.0014], ["Ga", 0.9952, 0.996, 0.0008], ["Ga", 0.1628, 0.3288, 0.0008], ["Ga", 0.3322, 0.6649, 0.0002], ["Ga", 0.3306, 0.1666, 0.0016], ["Ga", 0.4998, 0.4995, 0.9996], ["Ga", 0.6606, 0.8281, 0.0019], ["Ga", 0.4993, 0.0027, 0.0011], ["Ga", 0.6652, 0.3327, 0.9988], ["Ga", 0.8343, 0.665, 0.0023], ["Ga", 0.8284, 0.165, 0.9961], ["N", 0.1684, 0.6683, 0.0132], ["N", 0.3321, 0.0021, 0.0147], ["N", 0.1625, 0.1635, 0.0135], ["N", 0.3317, 0.4969, 0.0129], ["N", 0.4958, 0.8326, 0.0133], ["N", 0.497, 0.3328, 0.013], ["N", 0.6657, 0.664, 0.014], ["N", 0.8287, 0.9983, 0.0127], ["N", 0.6673, 0.1681, 0.0126], ["N", 0.833, 0.4977, 0.0136], ["N", 0.0017, 0.8326, 0.0136], ["N", 0.9955, 0.3278, 0.0126], ["Ga", 0.1669, 0.6667, 0.0537], ["Ga", 0.3333, 0.0003, 0.0544], ["Ga", 0.1663, 0.1664, 0.054], ["Ga", 0.3334, 0.4995, 0.0535], ["Ga", 0.4991, 0.8333, 0.0538], ["Ga", 0.5003, 0.3336, 0.0535], ["Ga", 0.6664, 0.6661, 0.0542], ["Ga", 0.8329, 0.001, 0.0532], ["Ga", 0.668, 0.1676, 0.053], ["Ga", 0.8333, 0.499, 0.0537], ["Ga", 0.0005, 0.8335, 0.054], ["Ga", 0.9985, 0.3318, 0.0531], ["N", 0.0, 0.5, 0.0669], ["N", 0.1667, 0.8333, 0.0669], ["N", 0.0, 0.0, 0.0669], ["N", 0.1667, 0.3333, 0.0669], ["N", 0.3333, 0.6667, 0.0669], ["N", 0.3333, 0.1667, 0.0669], ["N", 0.5, 0.5, 0.0669], ["N", 0.6667, 0.8333, 0.0669], ["N", 0.5, 0.0, 0.0669], ["N", 0.6667, 0.3333, 0.0669], ["N", 0.8333, 0.6667, 0.0669], ["N", 0.8333, 0.1667, 0.0669], ["Ga", 0.0, 0.5, 0.1073], ["Ga", 0.1667, 0.8333, 0.1073], ["Ga", 0.0, 0.0, 0.1073], ["Ga", 0.1667, 0.3333, 0.1073], ["Ga", 0.3333, 0.6667, 0.1073], ["Ga", 0.3333, 0.1667, 0.1073], ["Ga", 0.5, 0.5, 0.1073], ["Ga", 0.6667, 0.8333, 0.1073], ["Ga", 0.5, 0.0, 0.1073], ["Ga", 0.6667, 0.3333, 0.1073], ["Ga", 0.8333, 0.6667, 0.1073], ["Ga", 0.8333, 0.1667, 0.1073], ["N", 0.1667, 0.6667, 0.1205], ["N", 0.3333, 1.0, 0.1205], ["N", 0.1667, 0.1667, 0.1205], ["N", 0.3333, 0.5, 0.1205], ["N", 0.5, 0.8333, 0.1205], ["N", 0.5, 0.3333, 0.1205], ["N", 0.6667, 0.6667, 0.1205], ["N", 0.8333, 1.0, 0.1205], ["N", 0.6667, 0.1667, 0.1205], ["N", 0.8333, 0.5, 0.1205], ["N", 0.0, 0.8333, 0.1205], ["N", 1.0, 0.3333, 0.1205], ["Ga", 0.1667, 0.6667, 0.161], ["Ga", 0.3333, 1.0, 0.161], ["Ga", 0.1667, 0.1667, 0.161], ["Ga", 0.3333, 0.5, 0.161], ["Ga", 0.5, 0.8333, 0.161], ["Ga", 0.5, 0.3333, 0.161], ["Ga", 0.6667, 0.6667, 0.161], ["Ga", 0.8333, 1.0, 0.161], ["Ga", 0.6667, 0.1667, 0.161], ["Ga", 0.8333, 0.5, 0.161], ["Ga", 0.0, 0.8333, 0.161], ["Ga", 1.0, 0.3333, 0.161], ["N", 0.0, 0.5, 0.1742], ["N", 0.1667, 0.8333, 0.1742], ["N", 0.0, 0.0, 0.1742], ["N", 0.1667, 0.3333, 0.1742], ["N", 0.3333, 0.6667, 0.1742], ["N", 0.3333, 0.1667, 0.1742], ["N", 0.5, 0.5, 0.1742], ["N", 0.6667, 0.8333, 0.1742], ["N", 0.5, 0.0, 0.1742], ["N", 0.6667, 0.3333, 0.1742], ["N", 0.8333, 0.6667, 0.1742], ["N", 0.8333, 0.1667, 0.1742], ["Ga", 0.0, 0.5, 0.2146], ["Ga", 0.1667, 0.8333, 0.2146], ["Ga", 0.0, 0.0, 0.2146], ["Ga", 0.1667, 0.3333, 0.2146], ["Ga", 0.3333, 0.6667, 0.2146], ["Ga", 0.3333, 0.1667, 0.2146], ["Ga", 0.5, 0.5, 0.2146], ["Ga", 0.6667, 0.8333, 0.2146], ["Ga", 0.5, 0.0, 0.2146], ["Ga", 0.6667, 0.3333, 0.2146], ["Ga", 0.8333, 0.6667, 0.2146], ["Ga", 0.8333, 0.1667, 0.2146], ["N", 0.1667, 0.6667, 0.2278], ["N", 0.3333, 1.0, 0.2278], ["N", 0.1667, 0.1667, 0.2278], ["N", 0.3333, 0.5, 0.2278], ["N", 0.5, 0.8333, 0.2278], ["N", 0.5, 0.3333, 0.2278], ["N", 0.6667, 0.6667, 0.2278], ["N", 0.8333, 1.0, 0.2278], ["N", 0.6667, 0.1667, 0.2278], ["N", 0.8333, 0.5, 0.2278], ["N", 0.0, 0.8333, 0.2278], ["N", 1.0, 0.3333, 0.2278], ["H", 0.3333, 1.0, 0.2489], ["H", 0.1667, 0.1667, 0.2489], ["H", 0.3333, 0.5, 0.2489], ["H", 0.5, 0.8333, 0.2489], ["H", 0.6667, 0.6667, 0.2489], ["H", 0.6667, 0.1667, 0.2489], ["H", 0.8333, 0.5, 0.2489], ["H", 0.0, 0.8333, 0.2489], ["H", 1.0, 0.3333, 0.2489], ["Ga", 0.3602, 0.101, 0.7789], ["Ga", 0.9276, 0.0257, 0.8928], ["O", 0.8451, 0.6708, 0.9634], ["O", 0.1435, 0.193, 0.8267], ["Ga", 0.2795, 0.5797, 0.7626], ["Ga", 0.1186, 0.1095, 0.6367], ["O", 0.9475, 0.0853, 0.6475], ["O", 0.1148, 0.5528, 0.6536], ["O", 0.5783, 0.5734, 0.7781], ["Ga", 0.8593, 0.0802, 0.773], ["O", 0.9267, 0.1792, 0.9087], ["Si", 0.5225, 0.6341, 0.8025], ["O", 0.0909, 0.522, 0.7607], ["O", 0.994, 0.8935, 0.8159], ["O", 0.1872, 0.0481, 0.7618], ["O", 0.1264, 0.9721, 0.6576], ["Ga", 0.6244, 0.2445, 0.7532], ["Ga", 0.002, 0.811, 0.6352], ["Si", 0.1946, 0.0762, 0.7275], ["O", 0.282, 0.5405, 0.6935], ["O", 0.6296, 0.611, 0.6674], ["O", 0.0037, 0.7251, 0.6721], ["O", 0.6118, 0.2143, 0.8155], ["Ga", 0.3136, 0.3445, 0.8426], ["Ga", 0.4767, 0.1463, 0.8408], ["O", 0.7143, 0.9016, 0.6172], ["Ga", 0.4704, 0.4386, 0.7535], ["Ga", 0.8071, 0.9627, 0.9491], ["O", 0.7933, 0.4813, 0.6623], ["O", 0.8003, 0.8797, 0.9137], ["O", 0.0897, 0.2923, 0.6982], ["O", 0.6595, 0.3456, 0.6196], ["O", 0.4643, 0.0128, 0.9646], ["Ga", 0.6766, 0.9187, 0.7216], ["Ga", 0.7175, 0.1766, 0.6864], ["Si", 0.9808, 0.1541, 0.7157], ["Si", 0.7963, 0.1939, 0.9265], ["O", 0.1854, 0.8716, 0.9613], ["N", 0.7141, 0.2451, 0.7204], ["Si", 0.3376, 0.0168, 0.9502], ["O", 0.5283, 0.5269, 0.9609], ["Ga", 0.3568, 0.7252, 0.6959], ["Ga", 0.201, 0.9952, 0.8969], ["Si", 0.6472, 0.617, 0.7005], ["Ga", 0.1874, 0.8834, 0.6802], ["O", 0.3086, 0.4464, 0.7472], ["O", 0.6794, 0.0179, 0.6599], ["O", 0.829, 0.6775, 0.6187], ["O", 0.6545, 0.763, 0.8189], ["Ga", 0.3132, 0.3897, 0.7026], ["O", 0.6433, 0.0857, 0.9124], ["O", 0.1429, 0.7758, 0.6195], ["Ga", 0.332, 0.5891, 0.885], ["Ga", 0.945, 0.5613, 0.785], ["O", 0.8604, 0.1678, 0.8053], ["O", 0.8085, 0.7399, 0.8668], ["O", 0.841, 0.3524, 0.9198], ["Ga", 0.8923, 0.3607, 0.7384], ["Si", 0.7963, 0.0432, 0.6354], ["O", 0.536, 0.1406, 0.6676], ["O", 0.3343, 0.3501, 0.6648], ["N", 0.9869, 0.984, 0.9607], ["Ga", 0.0453, 0.5198, 0.8499], ["O", 0.2869, 0.738, 0.7321], ["N", 0.1465, 0.8965, 0.8626], ["O", 0.3261, 0.6866, 0.6172], ["O", 0.8228, 0.0653, 0.7037], ["N", 0.5028, 0.6641, 0.9048], ["Ga", 0.4926, 0.1876, 0.6339], ["Ga", 0.974, 0.7381, 0.877], ["O", 0.335, 0.6359, 0.9615], ["O", 0.6769, 0.9716, 0.758], ["O", 0.7132, 0.5505, 0.911], ["O", 0.5156, 0.4795, 0.715], ["Ga", 0.2958, 0.8418, 0.8613], ["O", 0.9236, 0.5544, 0.8764], ["O", 0.4191, 0.5047, 0.8229], ["Ga", 0.8262, 0.8429, 0.8342], ["N", 0.9853, 0.3297, 0.8576], ["O", 0.168, 0.3202, 0.961], ["N", 0.4692, 0.0292, 0.7627], ["O", 0.1777, 0.4898, 0.9121], ["O", 0.1986, 0.3264, 0.6182], ["Si", 0.3486, 0.3559, 0.6323], ["N", 0.4621, 0.0065, 0.8654], ["Ga", 0.7977, 0.3117, 0.8087], ["O", 0.791, 0.6141, 0.7081], ["O", 0.3011, 0.1414, 0.9615], ["Si", 0.521, 0.0993, 0.8955], ["Ga", 0.6834, 0.5372, 0.6398], ["Ga", 0.7649, 0.4203, 0.8951], ["Ga", 0.846, 0.3675, 0.6363], ["Ga", 0.1689, 0.0335, 0.8339], ["N", 0.3112, 0.8132, 0.6649], ["O", 0.6449, 0.8144, 0.9632], ["O", 0.9588, 0.4927, 0.6125], ["N", 0.3364, 0.1984, 0.6213], ["O", 0.0383, 0.8237, 0.9119], ["N", 0.8102, 0.1314, 0.9576], ["N", 0.7995, 0.3716, 0.7706], ["O", 0.4792, 0.2795, 0.764], ["Ga", 0.0081, 0.8809, 0.7764], ["Ga", 0.0709, 0.4427, 0.6842], ["O", 0.3513, 0.2043, 0.8522], ["N", 0.4252, 0.7057, 0.7866], ["N", 0.933, 0.4948, 0.8196], ["O", 0.3128, 0.0332, 0.8133], ["O", 0.3022, 0.2328, 0.7191], ["Ga", 0.3878, 0.9455, 0.729], ["Ga", 0.68, 0.6959, 0.8961], ["O", 0.4979, 0.485, 0.619], ["O", 0.8952, 0.0151, 0.8552], ["N", 0.2375, 0.9563, 0.7148], ["O", 0.8899, 0.9395, 0.7681], ["O", 0.8835, 0.3025, 0.668], ["Ga", 0.0911, 0.6663, 0.7377], ["Ga", 0.4921, 0.9614, 0.6537], ["Ga", 0.5069, 0.8905, 0.7767], ["O", 0.0375, 0.9647, 0.611], ["O", 0.1193, 0.106, 0.907], ["Ga", 0.9994, 0.8238, 0.9482], ["O", 0.5994, 0.2644, 0.8844], ["N", 0.9863, 0.5266, 0.7089], ["O", 0.8132, 0.1789, 0.6167], ["O", 0.483, 0.0244, 0.618], ["Ga", 0.977, 0.1918, 0.8352], ["O", 0.2659, 0.3995, 0.8745], ["O", 0.9594, 0.2181, 0.7454], ["Ga", 0.0785, 0.3398, 0.8893], ["Ga", 0.6823, 0.5114, 0.9484], ["Si", 0.889, 0.5793, 0.6884], ["O", 0.5095, 0.906, 0.7064], ["Ga", 0.4968, 0.6649, 0.9434], ["O", 0.6567, 0.351, 0.9619], ["Ga", 0.1612, 0.4864, 0.9489], ["Si", 0.2141, 0.6928, 0.6374], ["N", 0.0172, 0.7266, 0.7651], ["N", 0.3665, 0.0414, 0.9157], ["Ga", 0.1407, 0.1524, 0.9463], ["N", 0.2344, 0.6559, 0.8622], ["O", 0.0397, 0.0463, 0.7183], ["O", 0.0266, 0.507, 0.9635], ["O", 0.6426, 0.7488, 0.713]]}, "structure_after_r2scan": {"lattice_angstrom": [[9.567, 5.524, 0.0], [-9.567, 5.524, 0.0], [0.0, 0.0, 48.408]], "sites_fractional": [["Ga", 0.9954, 0.4987, 0.5764], ["Ga", 0.165, 0.827, 0.58], ["Ga", 0.0024, 0.9929, 0.5766], ["Ga", 0.1692, 0.3347, 0.5797], ["Ga", 0.3349, 0.6678, 0.5791], ["Ga", 0.3297, 0.1688, 0.5813], ["Ga", 0.4994, 0.5015, 0.5796], ["Ga", 0.6745, 0.8438, 0.5815], ["Ga", 0.4993, 0.0025, 0.5805], ["Ga", 0.6679, 0.339, 0.5802], ["Ga", 0.8337, 0.6662, 0.5797], ["Ga", 0.8368, 0.1713, 0.5792], ["N", 0.1675, 0.6652, 0.5656], ["N", 0.3295, 0.9996, 0.5679], ["N", 0.1666, 0.1672, 0.5659], ["N", 0.3342, 0.502, 0.5661], ["N", 0.5042, 0.8381, 0.5675], ["N", 0.4983, 0.333, 0.5665], ["N", 0.6674, 0.6719, 0.5681], ["N", 0.8397, 0.005, 0.5658], ["N", 0.6673, 0.1701, 0.5674], ["N", 0.8265, 0.501, 0.5646], ["N", 0.9996, 0.8236, 0.5647], ["N", 0.0039, 0.3341, 0.5659], ["Ga", 0.1672, 0.6671, 0.5257], ["Ga", 0.3324, 0.0002, 0.5268], ["Ga", 0.1675, 0.1674, 0.5259], ["Ga", 0.3334, 0.5002, 0.526], ["Ga", 0.5011, 0.8344, 0.5267], ["Ga", 0.4997, 0.333, 0.5264], ["Ga", 0.6669, 0.6677, 0.5269], ["Ga", 0.8339, 0.0007, 0.5258], ["Ga", 0.6666, 0.1676, 0.5265], ["Ga", 0.8313, 0.5002, 0.5252], ["Ga", 0.9999, 0.8309, 0.5252], ["Ga", 0.0009, 0.3328, 0.5258], ["N", 0.0, 0.5, 0.5127], ["N", 0.1667, 0.8333, 0.5127], ["N", 0.0, 0.0, 0.5127], ["N", 0.1667, 0.3333, 0.5127], ["N", 0.3333, 0.6667, 0.5127], ["N", 0.3333, 0.1667, 0.5127], ["N", 0.5, 0.5, 0.5127], ["N", 0.6667, 0.8333, 0.5127], ["N", 0.5, 0.0, 0.5127], ["N", 0.6667, 0.3333, 0.5127], ["N", 0.8333, 0.6667, 0.5127], ["N", 0.8333, 0.1667, 0.5127], ["Ga", 0.0, 0.5, 0.4723], ["Ga", 0.1667, 0.8333, 0.4723], ["Ga", 0.0, 0.0, 0.4723], ["Ga", 0.1667, 0.3333, 0.4723], ["Ga", 0.3333, 0.6667, 0.4723], ["Ga", 0.3333, 0.1667, 0.4723], ["Ga", 0.5, 0.5, 0.4723], ["Ga", 0.6667, 0.8333, 0.4723], ["Ga", 0.5, 0.0, 0.4723], ["Ga", 0.6667, 0.3333, 0.4723], ["Ga", 0.8333, 0.6667, 0.4723], ["Ga", 0.8333, 0.1667, 0.4723], ["N", 0.1667, 0.6667, 0.4591], ["N", 0.3333, 1.0, 0.4591], ["N", 0.1667, 0.1667, 0.4591], ["N", 0.3333, 0.5, 0.4591], ["N", 0.5, 0.8333, 0.4591], ["N", 0.5, 0.3333, 0.4591], ["N", 0.6667, 0.6667, 0.4591], ["N", 0.8333, 1.0, 0.4591], ["N", 0.6667, 0.1667, 0.4591], ["N", 0.8333, 0.5, 0.4591], ["N", 0.0, 0.8333, 0.4591], ["N", 1.0, 0.3333, 0.4591], ["Ga", 0.1667, 0.6667, 0.4187], ["Ga", 0.3333, 1.0, 0.4187], ["Ga", 0.1667, 0.1667, 0.4187], ["Ga", 0.3333, 0.5, 0.4187], ["Ga", 0.5, 0.8333, 0.4187], ["Ga", 0.5, 0.3333, 0.4187], ["Ga", 0.6667, 0.6667, 0.4187], ["Ga", 0.8333, 1.0, 0.4187], ["Ga", 0.6667, 0.1667, 0.4187], ["Ga", 0.8333, 0.5, 0.4187], ["Ga", 0.0, 0.8333, 0.4187], ["Ga", 1.0, 0.3333, 0.4187], ["N", 0.0, 0.5, 0.4054], ["N", 0.1667, 0.8333, 0.4054], ["N", 0.0, 0.0, 0.4054], ["N", 0.1667, 0.3333, 0.4054], ["N", 0.3333, 0.6667, 0.4054], ["N", 0.3333, 0.1667, 0.4054], ["N", 0.5, 0.5, 0.4054], ["N", 0.6667, 0.8333, 0.4054], ["N", 0.5, 0.0, 0.4054], ["N", 0.6667, 0.3333, 0.4054], ["N", 0.8333, 0.6667, 0.4054], ["N", 0.8333, 0.1667, 0.4054], ["Ga", 0.0, 0.5, 0.365], ["Ga", 0.1667, 0.8333, 0.365], ["Ga", 0.0, 0.0, 0.365], ["Ga", 0.1667, 0.3333, 0.365], ["Ga", 0.3333, 0.6667, 0.365], ["Ga", 0.3333, 0.1667, 0.365], ["Ga", 0.5, 0.5, 0.365], ["Ga", 0.6667, 0.8333, 0.365], ["Ga", 0.5, 0.0, 0.365], ["Ga", 0.6667, 0.3333, 0.365], ["Ga", 0.8333, 0.6667, 0.365], ["Ga", 0.8333, 0.1667, 0.365], ["N", 0.1667, 0.6667, 0.3518], ["N", 0.3333, 1.0, 0.3518], ["N", 0.1667, 0.1667, 0.3518], ["N", 0.3333, 0.5, 0.3518], ["N", 0.5, 0.8333, 0.3518], ["N", 0.5, 0.3333, 0.3518], ["N", 0.6667, 0.6667, 0.3518], ["N", 0.8333, 1.0, 0.3518], ["N", 0.6667, 0.1667, 0.3518], ["N", 0.8333, 0.5, 0.3518], ["N", 0.0, 0.8333, 0.3518], ["N", 1.0, 0.3333, 0.3518], ["H", 0.3333, 1.0, 0.3307], ["H", 0.1667, 0.1667, 0.3307], ["H", 0.3333, 0.5, 0.3307], ["H", 0.5, 0.8333, 0.3307], ["H", 0.6667, 0.6667, 0.3307], ["H", 0.6667, 0.1667, 0.3307], ["H", 0.8333, 0.5, 0.3307], ["H", 0.0, 0.8333, 0.3307], ["H", 1.0, 0.3333, 0.3307], ["Ga", 0.0012, 0.499, 0.9998], ["Ga", 0.1728, 0.8364, 0.0011], ["Ga", 0.9971, 0.9965, 0.0005], ["Ga", 0.1643, 0.3292, 0.0006], ["Ga", 0.3341, 0.6654, 0.9997], ["Ga", 0.332, 0.1667, 0.0013], ["Ga", 0.5014, 0.4998, 0.9994], ["Ga", 0.6627, 0.8288, 0.0015], ["Ga", 0.5007, 0.003, 0.0012], ["Ga", 0.6669, 0.3332, 0.9989], ["Ga", 0.836, 0.6657, 0.002], ["Ga", 0.83, 0.1647, 0.9961], ["N", 0.1707, 0.6694, 0.0132], ["N", 0.3334, 0.0027, 0.0148], ["N", 0.1642, 0.164, 0.0134], ["N", 0.3333, 0.4975, 0.0128], ["N", 0.4977, 0.8329, 0.0132], ["N", 0.4981, 0.333, 0.0129], ["N", 0.6674, 0.6646, 0.014], ["N", 0.8306, 0.9983, 0.0128], ["N", 0.6688, 0.1685, 0.0128], ["N", 0.8352, 0.4987, 0.0136], ["N", 0.0035, 0.8331, 0.0135], ["N", 0.9973, 0.3283, 0.0127], ["Ga", 0.1672, 0.6669, 0.0535], ["Ga", 0.3333, 0.0004, 0.0544], ["Ga", 0.1664, 0.1665, 0.0538], ["Ga", 0.3335, 0.4995, 0.0534], ["Ga", 0.4992, 0.8332, 0.0537], ["Ga", 0.5002, 0.3336, 0.0534], ["Ga", 0.6666, 0.6662, 0.054], ["Ga", 0.833, 0.0009, 0.0531], ["Ga", 0.6681, 0.1677, 0.053], ["Ga", 0.8336, 0.4992, 0.0536], ["Ga", 0.0007, 0.8335, 0.0539], ["Ga", 0.9987, 0.3318, 0.053], ["N", 0.0, 0.5, 0.0669], ["N", 0.1667, 0.8333, 0.0669], ["N", 0.0, 0.0, 0.0669], ["N", 0.1667, 0.3333, 0.0669], ["N", 0.3333, 0.6667, 0.0669], ["N", 0.3333, 0.1667, 0.0669], ["N", 0.5, 0.5, 0.0669], ["N", 0.6667, 0.8333, 0.0669], ["N", 0.5, 0.0, 0.0669], ["N", 0.6667, 0.3333, 0.0669], ["N", 0.8333, 0.6667, 0.0669], ["N", 0.8333, 0.1667, 0.0669], ["Ga", 0.0, 0.5, 0.1073], ["Ga", 0.1667, 0.8333, 0.1073], ["Ga", 0.0, 0.0, 0.1073], ["Ga", 0.1667, 0.3333, 0.1073], ["Ga", 0.3333, 0.6667, 0.1073], ["Ga", 0.3333, 0.1667, 0.1073], ["Ga", 0.5, 0.5, 0.1073], ["Ga", 0.6667, 0.8333, 0.1073], ["Ga", 0.5, 0.0, 0.1073], ["Ga", 0.6667, 0.3333, 0.1073], ["Ga", 0.8333, 0.6667, 0.1073], ["Ga", 0.8333, 0.1667, 0.1073], ["N", 0.1667, 0.6667, 0.1205], ["N", 0.3333, 1.0, 0.1205], ["N", 0.1667, 0.1667, 0.1205], ["N", 0.3333, 0.5, 0.1205], ["N", 0.5, 0.8333, 0.1205], ["N", 0.5, 0.3333, 0.1205], ["N", 0.6667, 0.6667, 0.1205], ["N", 0.8333, 1.0, 0.1205], ["N", 0.6667, 0.1667, 0.1205], ["N", 0.8333, 0.5, 0.1205], ["N", 0.0, 0.8333, 0.1205], ["N", 1.0, 0.3333, 0.1205], ["Ga", 0.1667, 0.6667, 0.161], ["Ga", 0.3333, 1.0, 0.161], ["Ga", 0.1667, 0.1667, 0.161], ["Ga", 0.3333, 0.5, 0.161], ["Ga", 0.5, 0.8333, 0.161], ["Ga", 0.5, 0.3333, 0.161], ["Ga", 0.6667, 0.6667, 0.161], ["Ga", 0.8333, 1.0, 0.161], ["Ga", 0.6667, 0.1667, 0.161], ["Ga", 0.8333, 0.5, 0.161], ["Ga", 0.0, 0.8333, 0.161], ["Ga", 1.0, 0.3333, 0.161], ["N", 0.0, 0.5, 0.1742], ["N", 0.1667, 0.8333, 0.1742], ["N", 0.0, 0.0, 0.1742], ["N", 0.1667, 0.3333, 0.1742], ["N", 0.3333, 0.6667, 0.1742], ["N", 0.3333, 0.1667, 0.1742], ["N", 0.5, 0.5, 0.1742], ["N", 0.6667, 0.8333, 0.1742], ["N", 0.5, 0.0, 0.1742], ["N", 0.6667, 0.3333, 0.1742], ["N", 0.8333, 0.6667, 0.1742], ["N", 0.8333, 0.1667, 0.1742], ["Ga", 0.0, 0.5, 0.2146], ["Ga", 0.1667, 0.8333, 0.2146], ["Ga", 0.0, 0.0, 0.2146], ["Ga", 0.1667, 0.3333, 0.2146], ["Ga", 0.3333, 0.6667, 0.2146], ["Ga", 0.3333, 0.1667, 0.2146], ["Ga", 0.5, 0.5, 0.2146], ["Ga", 0.6667, 0.8333, 0.2146], ["Ga", 0.5, 0.0, 0.2146], ["Ga", 0.6667, 0.3333, 0.2146], ["Ga", 0.8333, 0.6667, 0.2146], ["Ga", 0.8333, 0.1667, 0.2146], ["N", 0.1667, 0.6667, 0.2278], ["N", 0.3333, 1.0, 0.2278], ["N", 0.1667, 0.1667, 0.2278], ["N", 0.3333, 0.5, 0.2278], ["N", 0.5, 0.8333, 0.2278], ["N", 0.5, 0.3333, 0.2278], ["N", 0.6667, 0.6667, 0.2278], ["N", 0.8333, 1.0, 0.2278], ["N", 0.6667, 0.1667, 0.2278], ["N", 0.8333, 0.5, 0.2278], ["N", 0.0, 0.8333, 0.2278], ["N", 1.0, 0.3333, 0.2278], ["H", 0.3333, 1.0, 0.2489], ["H", 0.1667, 0.1667, 0.2489], ["H", 0.3333, 0.5, 0.2489], ["H", 0.5, 0.8333, 0.2489], ["H", 0.6667, 0.6667, 0.2489], ["H", 0.6667, 0.1667, 0.2489], ["H", 0.8333, 0.5, 0.2489], ["H", 0.0, 0.8333, 0.2489], ["H", 1.0, 0.3333, 0.2489], ["Ga", 0.3774, 0.0981, 0.7791], ["Ga", 0.9329, 0.0263, 0.8925], ["O", 0.8493, 0.6715, 0.9632], ["O", 0.1574, 0.1943, 0.8264], ["Ga", 0.2961, 0.5749, 0.7629], ["Ga", 0.1312, 0.1, 0.6372], ["O", 0.9582, 0.0716, 0.6481], ["O", 0.1181, 0.5376, 0.652], ["O", 0.5943, 0.5711, 0.778], ["Ga", 0.8717, 0.0719, 0.773], ["O", 0.9317, 0.178, 0.9092], ["Si", 0.5384, 0.6329, 0.8021], ["O", 0.1088, 0.5196, 0.7617], ["O", 0.0065, 0.8947, 0.8155], ["O", 0.2045, 0.0443, 0.7619], ["O", 0.1401, 0.9634, 0.6578], ["Ga", 0.6397, 0.2398, 0.753], ["Ga", 0.0117, 0.8046, 0.6359], ["Si", 0.213, 0.0711, 0.7276], ["O", 0.3002, 0.5402, 0.6931], ["O", 0.6432, 0.5825, 0.6661], ["O", 0.0194, 0.7177, 0.6727], ["O", 0.6233, 0.2068, 0.8154], ["Ga", 0.328, 0.3443, 0.8423], ["Ga", 0.4869, 0.1423, 0.8404], ["O", 0.7195, 0.9041, 0.6173], ["Ga", 0.4867, 0.4347, 0.7536], ["Ga", 0.8109, 0.9634, 0.9485], ["O", 0.8232, 0.4689, 0.6631], ["O", 0.8059, 0.8802, 0.9135], ["O", 0.1131, 0.2903, 0.7007], ["O", 0.641, 0.349, 0.6195], ["O", 0.4665, 0.0136, 0.965], ["Ga", 0.6956, 0.9105, 0.7207], ["Ga", 0.7354, 0.1764, 0.6864], ["Si", 0.9982, 0.1482, 0.7164], ["Si", 0.8026, 0.195, 0.9266], ["O", 0.1883, 0.8726, 0.9614], ["N", 0.7305, 0.244, 0.72], ["Si", 0.3408, 0.0173, 0.95], ["O", 0.5327, 0.5273, 0.9609], ["Ga", 0.3781, 0.7252, 0.6963], ["Ga", 0.2082, 0.9976, 0.8965], ["Si", 0.6619, 0.6053, 0.6991], ["Ga", 0.2013, 0.8765, 0.6807], ["O", 0.3247, 0.442, 0.747], ["O", 0.6929, 0.0248, 0.6596], ["O", 0.8403, 0.674, 0.6193], ["O", 0.6698, 0.7648, 0.8181], ["Ga", 0.3284, 0.3826, 0.703], ["O", 0.6491, 0.0861, 0.9129], ["O", 0.1499, 0.7668, 0.6198], ["Ga", 0.3407, 0.5889, 0.8844], ["Ga", 0.9622, 0.5554, 0.7851], ["O", 0.8723, 0.1616, 0.805], ["O", 0.8175, 0.7403, 0.8667], ["O", 0.8471, 0.3538, 0.9204], ["Ga", 0.9077, 0.3543, 0.7386], ["Si", 0.8115, 0.0432, 0.6358], ["O", 0.5379, 0.1369, 0.6679], ["O", 0.3362, 0.3471, 0.6645], ["N", 0.9901, 0.9845, 0.9606], ["Ga", 0.0523, 0.5159, 0.8505], ["O", 0.3069, 0.7353, 0.7324], ["N", 0.1554, 0.8968, 0.8626], ["O", 0.3322, 0.6787, 0.6167], ["O", 0.842, 0.0593, 0.7036], ["N", 0.5107, 0.6655, 0.9046], ["Ga", 0.4884, 0.1881, 0.6354], ["Ga", 0.9834, 0.7388, 0.8769], ["O", 0.3401, 0.6364, 0.9613], ["O", 0.6909, 0.961, 0.7572], ["O", 0.7195, 0.5513, 0.911], ["O", 0.5305, 0.4753, 0.7151], ["Ga", 0.3035, 0.8413, 0.8617], ["O", 0.9329, 0.5549, 0.8768], ["O", 0.4365, 0.5054, 0.8231], ["Ga", 0.8396, 0.8443, 0.834], ["N", 0.9957, 0.3259, 0.8581], ["O", 0.1701, 0.3194, 0.9611], ["N", 0.4872, 0.0276, 0.7628], ["O", 0.1867, 0.4867, 0.9119], ["O", 0.1955, 0.3315, 0.6179], ["Si", 0.3456, 0.3608, 0.6318], ["N", 0.4708, 0.0056, 0.8659], ["Ga", 0.8089, 0.306, 0.8085], ["O", 0.8054, 0.6039, 0.7079], ["O", 0.303, 0.141, 0.9616], ["Si", 0.528, 0.1004, 0.8957], ["Ga", 0.7125, 0.5175, 0.6401], ["Ga", 0.7736, 0.4215, 0.8951], ["Ga", 0.9236, 0.385, 0.6399], ["Ga", 0.181, 0.0334, 0.8335], ["N", 0.3235, 0.805, 0.6649], ["O", 0.6494, 0.8149, 0.963], ["O", 0.9358, 0.4818, 0.6109], ["N", 0.331, 0.1982, 0.6217], ["O", 0.0446, 0.8267, 0.9117], ["N", 0.8148, 0.1315, 0.9579], ["N", 0.8148, 0.3666, 0.7704], ["O", 0.4962, 0.277, 0.7644], ["Ga", 0.0239, 0.8771, 0.7762], ["Ga", 0.0986, 0.4436, 0.6872], ["O", 0.3641, 0.2037, 0.852], ["N", 0.44, 0.7024, 0.7865], ["N", 0.9426, 0.4887, 0.8199], ["O", 0.3251, 0.0297, 0.8134], ["O", 0.3228, 0.2264, 0.7189], ["Ga", 0.4072, 0.9433, 0.729], ["Ga", 0.6882, 0.6969, 0.8957], ["O", 0.4846, 0.489, 0.6178], ["O", 0.9089, 0.0155, 0.855], ["N", 0.2531, 0.9486, 0.7152], ["O", 0.9066, 0.935, 0.7665], ["O", 0.9161, 0.2943, 0.671], ["Ga", 0.1116, 0.6653, 0.7387], ["Ga", 0.5024, 0.9638, 0.6534], ["Ga", 0.523, 0.8864, 0.7761], ["O", 0.048, 0.957, 0.6109], ["O", 0.1255, 0.1086, 0.9068], ["Ga", 0.0022, 0.825, 0.9477], ["O", 0.6078, 0.2655, 0.8849], ["N", 0.0076, 0.5236, 0.7101], ["O", 0.8433, 0.1856, 0.6178], ["O", 0.4857, 0.0272, 0.6183], ["Ga", 0.9906, 0.1924, 0.8349], ["O", 0.28, 0.4, 0.8742], ["O", 0.9724, 0.2119, 0.7457], ["Ga", 0.0927, 0.3355, 0.8891], ["Ga", 0.6864, 0.5113, 0.948], ["Si", 0.9083, 0.5716, 0.6894], ["O", 0.5287, 0.9039, 0.7062], ["Ga", 0.5019, 0.6649, 0.943], ["O", 0.6605, 0.3518, 0.9622], ["Ga", 0.1659, 0.4867, 0.9483], ["Si", 0.2251, 0.6883, 0.6374], ["N", 0.0347, 0.723, 0.7658], ["N", 0.3721, 0.0429, 0.9158], ["Ga", 0.1436, 0.1527, 0.9458], ["N", 0.242, 0.655, 0.8623], ["O", 0.0588, 0.0417, 0.7183], ["O", 0.0338, 0.5099, 0.9635], ["O", 0.6588, 0.7437, 0.7082]]}, "definitions": "The barrier for holes is the channel's valence edge less the insulator's, and that for electrons is the insulator's conduction edge less the channel's. By our own rule, the glass's valence edge passes over one filled level for every 20 anions, which in oxides usually puts it 0.2 to 0.7 eV under the highest, and with nitrogen can put it further. Its conduction edge passes over up to as many empty levels that are spread over fewer than ten atoms.", "run_times": ["r²SCAN and HSE06 on the channel's crystal (4 atoms): 11 s on 16 vCPUs (Intel Xeon).", "melt, quench and vibrations of the glass with PET-MAD, 6 runs (125 atoms): 1,916 to 2,799 s each on 4 vCPUs (AMD EPYC).", "r²SCAN relaxation of the glass in the DFT code, 6 runs (125 atoms): 270 to 774 s each on 16 vCPUs (AMD EPYC, Intel Xeon).", "levels of the glass in the DFT code, once with HSE06 and twice with dielectric-dependent PBE0, 6 runs (125 atoms): 382 to 780 s each on 16 vCPUs (AMD EPYC).", "melt and quench of the insulator on the channel with PET-MAD, 10 runs (311 atoms): 1,179 to 1,653 s each on 16 vCPUs (AMD EPYC).", "r²SCAN relaxation of the stack in the DFT code, 10 runs (401 atoms): 376 to 906 s each on 16 vCPUs (AMD EPYC, Intel Xeon)."]}